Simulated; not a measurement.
{"formula": "YZr2Sn", "space_group": "Cmcm", "property": "Bader charges", "method": {"name": "r²SCAN, with Bader's analysis of the density", "program": "our DFT code", "known_error": "In our tests on over 100 crystals, our DFT code's and VASP's mean charges of an element differed by 0.01 e in the median, and by about 0.3 e at most, in perchlorates, where our DFT code's match a calculation with all the electrons."}, "notes": ["Sites are numbered by element in the order of the structure's list, and are given only where an element's atoms differ by 0.05 e or more.", "A Bader charge is not an oxidation state: in a salt it's usually smaller, and in an alloy it also counts how the atoms share the space.", "Our own script averages the atoms' charges, and gives any maximum of the density on a bond between two like atoms of a non-metal or metalloid to those atoms.", "Electrons between the atoms, as in an electride, count as an atom's unless the density has a maximum there.", "The values leave out spin–orbit coupling."], "structure": {"cell": {"a": 4.386, "b": 21.362, "c": 4.396}, "sites": [["Y", "4c", 0, 0.1902, 0.25], ["Zr", "4c", 0, 0.5526, 0.25], ["Zr", "4c", 0, 0.9457, 0.25], ["Sn", "4c", 0, 0.3396, 0.25]], "relaxed_in": "r²SCAN", "starting_structure": "a calculated one from the Alexandria database"}, "values": {"mean_charges_e": {"Y": 1.59, "Zr": 0.27, "Sn": -2.12}, "charges_of_unlike_sites_e": {"Zr1": 0.17, "Zr2": 0.37}, "mean_basin_volumes_Å3": {"Y": 18.3, "Zr": 22.1, "Sn": 40.4}}, "ground_state": {"method": "r²SCAN", "program": "our DFT code", "energy_above_hull_meV_per_atom": 0, "magnetic_order": "none"}, "run_times": {"this_property": ["Our DFT code, r²SCAN single point with Bader charges (8 atoms, 480 k-points): 67 s on 4 vCPUs (AMD EPYC)."]}}